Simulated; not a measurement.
{"formula": "YSiBO5", "space_group": "P3_121", "property": "band gap under pressure", "method": {"name": "r²SCAN, from cells of slightly less and more volume with the shape and atoms relaxed, at 0 K", "program": "dft", "known_error": "In our tests of r²SCAN on nine mostly stiff crystals without moments, the gap's dE/d ln V was on average 1.0 eV from the measured one and its dE/dP 7 meV per GPa, though a soft crystal's error per GPa can be many times that."}, "notes": ["The remaining notes are on the crystal's structure and ground state.", "The gap in r²SCAN is typically 20 to 30% too narrow, by our tests."], "caution": "The crystal's structure or ground state is in some doubt; see the notes after the results.", "values": {"gap_slope_with_pressure_meV_per_GPa": 33.9, "gap_slope_with_log_volume_eV": -5.39, "least_direct_gap_slope_with_log_volume_eV": -5.39, "hydrostatic_bulk_modulus_GPa": 159}, "structure": {"cell": {"a": 6.58, "c": 6.678}, "sites": [["Y", "3a", 0.4132, 0, "1/3"], ["Si", "3b", 0.4313, 0, "5/6"], ["B", "3a", 0.8901, 0, "1/3"], ["O", "3b", 0.9547, 0, "5/6"], ["O", "6c", 0.1377, 0.619, 0.3402], ["O", "6c", 0.1616, 0.3567, 0.0312]], "relaxed_in": "r²SCAN", "starting_structure": "a guess, made by putting other elements into another crystal's structure, and relaxing or resizing it with learned potentials"}, "ground_state": {"method": "r²SCAN", "program": "dft", "energy_above_hull_meV_per_atom": 35, "band_gap_eV": 5.63, "magnetic_order": "none"}, "notes_on_the_results": {"notes": ["With 2% less and more volume (steps of 0.02 in ln V), and the shape and atoms relaxed, the pressure changes by +3.30 and −3.05 GPa, which is a bulk modulus of 159 GPa. Each 1% of volume changes a by 0.33% and c by 0.34%.", "The r²SCAN gap changes by +108 meV when squeezed and by −107 meV when stretched, so dE/d ln V is −5.39 eV and dE/dP is 33.9 meV per GPa.", "The gap stays direct, so the least direct gap has nearly the same slope.", "The remaining notes are on the crystal's structure and ground state.", "Another structure of this formula, one built by analogy with a form of NdSiBO₅, in space group P3_1, lies 17 meV per atom below the crystal."]}, "run_times": {"this_property": ["r²SCAN relaxation in a fixed cell, 5 runs (24 atoms, 180 k-points): from 11 s to 25 s (both of those: 3 steps) on 16 vCPUs, summing to 92 s.", "r²SCAN single point with band energies, 3 runs (24 atoms, 48 k-points, bands at 50 k-points): 8 to 16 s each on 16 vCPUs (Intel Xeon), summing to 39 s.", "Together these used 35 vCPU-minutes."]}}